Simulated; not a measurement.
{"material": "amorphous Hf₀.₅Mg₀.₅O₁.₂₉N₀.₁₄ on GaN", "family": "amorphous insulators on GaN and silicon carbide", "design": {"channel": "GaN", "host": "Mg", "guest": "Hf", "share": 0.5, "nitrogen": 0.1}, "what": "one cell of amorphous Hf₀.₅Mg₀.₅O₁.₂₉N₀.₁₄", "formula": "Hf23Mg23N6O60", "method": "Quenched from the melt with the learned potential PET-MAD, which also gave the vibrations, and relaxed with its cell in r²SCAN (our DFT code). The gap with vibrations is from one snapshot, so its difference from the gap at rest is noisy. A gap is at Γ. It passes over one filled level for every 20 anions, and up to as many empty ones that are spread over fewer than ten atoms. The optical permittivity is from r²SCAN in VASP.", "check_against_measurements": {"summary": "Barriers for holes were compared with 18 photoemission values from three groups, mostly of simple oxides on GaN. A change of insulator within one group's values was 0.63 eV off, against 1.03 eV for predicting no change, but among the metal oxides alone it was hardly better than predicting no change. Barriers for electrons failed the same check (1.6 eV off, no better than no change), and oxynitrides, the interface's own dipole and the other properties are unchecked.", "properties": {"barrier for holes": {"bar": "missed, with an error in a change of 0.63 eV, where 0.5 was allowed and predicting no change gives 1.03", "least_change_taken_as_resolved": "0.65 eV"}}, "failed": {"barrier for electrons": "an error in a change of 1.63 eV, against a bar of 0.50 and 1.60 for predicting no change"}}, "known_limit": "Against 12 measured cases on GaN and SiC, ten of this method's conduction edges were within about 0.8 eV, as often high as low. MgO's was about 3 eV too low, and that of an oxide of Al and Ti 1.5 eV too high. So a change in the barrier for electrons between insulators was no better than predicting none.", "caveats": ["By our own rule, a cell is partly crystallised if its cations' strongest Bragg peak is over half a perfect crystal's. Glassy ones have 0.15 to 0.4 of it, and some lie between.", "The hybrid's gaps of these glasses can miss those of real films by about 2 eV either way. Silica's is 9.9 eV against a measured 8.9 (Afanas'ev and Stesmans, 2000), and MgO's barriers on GaN are 2.3 eV for holes and 0.1 for electrons, against a measured 1.2 and 2.8 (Supardan and colleagues, 2019)."], "quench_ps": 14.1, "partly_crystallised": false, "density_g_cm3": 6.855, "optical_permittivity_zz": 3.852, "gap_ev": {"r2scan": 3.812, "hse06": 4.661, "dielectric_dependent_pbe0": 5.471, "dielectric_dependent_pbe0_with_vibrations": 5.376}, "cations": {"Hf": {"anions_around": 6.087, "median_bond_angstrom": 2.106}, "Mg": {"anions_around": 4.696, "median_bond_angstrom": 2.034}}, "largest_force_left_ev_angstrom": 0.023, "structure_from_learned_potential": {"lattice_angstrom": [[11.133, 0.0, 0.0], [0.0, 11.133, 0.0], [0.0, 0.0, 11.133]], "sites_fractional": [["O", 0.818, 0.2438, 0.5867], ["O", 0.471, 0.2362, 0.2702], ["O", 0.6592, 0.9862, 0.2424], ["Hf", 0.0744, 0.2879, 0.3484], ["O", 0.6573, 0.4393, 0.4912], ["Mg", 0.5763, 0.3026, 0.1461], ["Hf", 0.0311, 0.4862, 0.8753], ["O", 0.6093, 0.628, 0.0044], ["Mg", 0.4495, 0.6426, 0.0834], ["Mg", 0.0211, 0.0387, 0.1314], ["Mg", 0.2418, 0.842, 0.1699], ["O", 0.3174, 0.7565, 0.0414], ["N", 0.9973, 0.3852, 0.0188], ["O", 0.0652, 0.4679, 0.2614], ["O", 0.9727, 0.3856, 0.4843], ["Mg", 0.2302, 0.5124, 0.297], ["Hf", 0.3559, 0.3795, 0.9089], ["Mg", 0.8106, 0.9821, 0.9417], ["O", 0.195, 0.871, 0.5696], ["Mg", 0.3006, 0.1508, 0.2945], ["O", 0.3866, 0.3627, 0.5258], ["Hf", 0.6839, 0.4711, 0.9513], ["Hf", 0.2688, 0.4737, 0.634], ["Hf", 0.7989, 0.3406, 0.4238], ["O", 0.0035, 0.9636, 0.6848], ["O", 0.4284, 0.7739, 0.801], ["O", 0.2754, 0.0913, 0.47], ["O", 0.9344, 0.4259, 0.7265], ["Hf", 0.5419, 0.3851, 0.6269], ["O", 0.1818, 0.298, 0.6153], ["N", 0.4567, 0.0072, 0.665], ["O", 0.8734, 0.1034, 0.0491], ["Hf", 0.6499, 0.8773, 0.3881], ["O", 0.3932, 0.3181, 0.7427], ["N", 0.1939, 0.5333, 0.4817], ["O", 0.5187, 0.9191, 0.9624], ["Mg", 0.1251, 0.2771, 0.0854], ["O", 0.5329, 0.3547, 0.9723], ["Hf", 0.2777, 0.6922, 0.88], ["N", 0.9282, 0.7419, 0.7603], ["O", 0.8421, 0.6737, 0.5497], ["Hf", 0.9049, 0.4689, 0.1677], ["O", 0.7626, 0.8191, 0.9871], ["O", 0.6672, 0.7273, 0.7282], ["O", 0.3862, 0.7515, 0.5097], ["Mg", 0.502, 0.705, 0.644], ["Hf", 0.9509, 0.8328, 0.2968], ["Hf", 0.6003, 0.176, 0.9107], ["Hf", 0.2053, 0.7134, 0.4812], ["N", 0.731, 0.9627, 0.5371], ["O", 0.753, 0.296, 0.9111], ["O", 0.2731, 0.7302, 0.3072], ["Mg", 0.1074, 0.8025, 0.715], ["O", 0.2136, 0.8783, 0.8415], ["Hf", 0.5158, 0.9498, 0.1377], ["Mg", 0.863, 0.0712, 0.436], ["O", 0.072, 0.8711, 0.171], ["O", 0.0454, 0.7115, 0.3902], ["Mg", 0.3026, 0.1244, 0.0365], ["Mg", 0.3652, 0.9322, 0.5172], ["O", 0.7782, 0.7669, 0.303], ["O", 0.4227, 0.1233, 0.9096], ["O", 0.2409, 0.0884, 0.7423], ["O", 0.6949, 0.0459, 0.8191], ["Mg", 0.7175, 0.72, 0.1334], ["Hf", 0.6227, 0.0768, 0.6444], ["O", 0.1226, 0.1619, 0.226], ["O", 0.4921, 0.9634, 0.3968], ["O", 0.6188, 0.1404, 0.0843], ["O", 0.4166, 0.5292, 0.2679], ["O", 0.0194, 0.1586, 0.4811], ["Mg", 0.0033, 0.5466, 0.4214], ["O", 0.4446, 0.5377, 0.6581], ["Hf", 0.9317, 0.7458, 0.9516], ["O", 0.901, 0.0075, 0.2735], ["Mg", 0.776, 0.3212, 0.7405], ["O", 0.2903, 0.2983, 0.0481], ["O", 0.9853, 0.1889, 0.7955], ["Mg", 0.4121, 0.3726, 0.3564], ["O", 0.5964, 0.7111, 0.4556], ["O", 0.3447, 0.0102, 0.1669], ["O", 0.9081, 0.2967, 0.2662], ["Mg", 0.6056, 0.7771, 0.8902], ["Mg", 0.1059, 0.011, 0.5287], ["O", 0.1971, 0.4392, 0.8194], ["N", 0.5312, 0.7753, 0.2062], ["Hf", 0.8015, 0.6127, 0.7172], ["O", 0.8362, 0.5082, 0.3398], ["Mg", 0.736, 0.6166, 0.4228], ["O", 0.132, 0.1129, 0.995], ["O", 0.6146, 0.2444, 0.7326], ["O", 0.5284, 0.1954, 0.5363], ["O", 0.8939, 0.6496, 0.1204], ["O", 0.9802, 0.9191, 0.9307], ["Hf", 0.3393, 0.1852, 0.6134], ["Hf", 0.4489, 0.6903, 0.3441], ["Mg", 0.778, 0.1135, 0.1955], ["Hf", 0.0888, 0.0386, 0.8359], ["O", 0.7294, 0.1876, 0.359], ["Hf", 0.0044, 0.274, 0.6317], ["O", 0.3732, 0.5509, 0.9479], ["Mg", 0.9095, 0.2393, 0.9546], ["O", 0.844, 0.5652, 0.9016], ["O", 0.2115, 0.6547, 0.6972], ["O", 0.7228, 0.4226, 0.1233], ["Mg", 0.5629, 0.1316, 0.3725], ["Hf", 0.8702, 0.8549, 0.6113], ["O", 0.2469, 0.3304, 0.3206], ["O", 0.6747, 0.471, 0.754], ["Hf", 0.3845, 0.9584, 0.8218], ["O", 0.0944, 0.649, 0.9327], ["O", 0.9628, 0.9092, 0.4679]]}, "structure_after_r2scan": {"lattice_angstrom": [[11.164, -0.214, 0.058], [-0.214, 11.086, 0.172], [0.058, 0.172, 11.181]], "sites_fractional": [["O", 0.8106, 0.236, 0.5907], ["O", 0.4667, 0.2408, 0.2731], ["O", 0.6686, 0.9757, 0.2295], ["Hf", 0.0708, 0.2882, 0.3446], ["O", 0.6642, 0.4418, 0.4973], ["Mg", 0.5717, 0.2991, 0.1431], ["Hf", 0.0309, 0.4855, 0.8712], ["O", 0.6075, 0.6228, 0.0062], ["Mg", 0.4474, 0.641, 0.0879], ["Mg", 0.0191, 0.0372, 0.1304], ["Mg", 0.2413, 0.8401, 0.1697], ["O", 0.3156, 0.7548, 0.0422], ["N", 0.9975, 0.3844, 0.0181], ["O", 0.0642, 0.4716, 0.2603], ["O", 0.9693, 0.381, 0.4823], ["Mg", 0.2295, 0.5183, 0.2986], ["Hf", 0.3573, 0.3799, 0.9085], ["Mg", 0.8124, 0.9806, 0.9397], ["O", 0.1967, 0.8731, 0.5689], ["Mg", 0.2959, 0.1554, 0.2906], ["O", 0.3879, 0.3679, 0.5262], ["Hf", 0.6838, 0.4707, 0.9534], ["Hf", 0.2688, 0.4721, 0.6348], ["Hf", 0.795, 0.3381, 0.4262], ["O", 0.008, 0.9688, 0.6839], ["O", 0.4295, 0.774, 0.8033], ["O", 0.2809, 0.0951, 0.4691], ["O", 0.9364, 0.4209, 0.7241], ["Hf", 0.541, 0.39, 0.6308], ["O", 0.18, 0.2949, 0.6194], ["N", 0.4619, 0.0106, 0.6639], ["O", 0.8718, 0.1003, 0.049], ["Hf", 0.6559, 0.8801, 0.3847], ["O", 0.3909, 0.318, 0.7433], ["N", 0.1944, 0.5313, 0.4826], ["O", 0.525, 0.9217, 0.9618], ["Mg", 0.126, 0.2739, 0.0781], ["O", 0.5321, 0.3521, 0.9687], ["Hf", 0.2763, 0.6897, 0.8834], ["N", 0.9283, 0.7439, 0.7586], ["O", 0.8368, 0.6809, 0.5496], ["Hf", 0.9041, 0.4665, 0.1667], ["O", 0.7629, 0.8144, 0.9812], ["O", 0.668, 0.7317, 0.729], ["O", 0.3871, 0.7554, 0.5109], ["Mg", 0.5018, 0.7099, 0.6451], ["Hf", 0.9525, 0.8334, 0.3031], ["Hf", 0.6007, 0.1711, 0.9096], ["Hf", 0.206, 0.7135, 0.4874], ["N", 0.7326, 0.9639, 0.5364], ["O", 0.7521, 0.2955, 0.9114], ["O", 0.2737, 0.7303, 0.3102], ["Mg", 0.1094, 0.8026, 0.7153], ["O", 0.2141, 0.8743, 0.8424], ["Hf", 0.5177, 0.9529, 0.1357], ["Mg", 0.8662, 0.0707, 0.4342], ["O", 0.0731, 0.8728, 0.1756], ["O", 0.0465, 0.7124, 0.3965], ["Mg", 0.3021, 0.1185, 0.0348], ["Mg", 0.37, 0.9355, 0.5166], ["O", 0.7803, 0.7643, 0.3022], ["O", 0.422, 0.1192, 0.9091], ["O", 0.2463, 0.0853, 0.743], ["O", 0.6993, 0.0496, 0.8155], ["Mg", 0.7152, 0.7219, 0.1335], ["Hf", 0.6323, 0.0842, 0.6419], ["O", 0.1186, 0.1641, 0.2249], ["O", 0.4998, 0.9645, 0.3932], ["O", 0.611, 0.1393, 0.0867], ["O", 0.4154, 0.5341, 0.2673], ["O", 0.0204, 0.1587, 0.482], ["Mg", 0.0047, 0.5439, 0.4178], ["O", 0.4447, 0.5401, 0.662], ["Hf", 0.9294, 0.7419, 0.9489], ["O", 0.9007, 0.007, 0.2758], ["Mg", 0.7739, 0.3254, 0.7401], ["O", 0.2941, 0.2928, 0.0488], ["O", 0.9861, 0.1848, 0.7978], ["Mg", 0.4084, 0.3757, 0.356], ["O", 0.5965, 0.7114, 0.454], ["O", 0.3453, 0.0082, 0.168], ["O", 0.9037, 0.2937, 0.2668], ["Mg", 0.6045, 0.7767, 0.8908], ["Mg", 0.1099, 0.0131, 0.5285], ["O", 0.1978, 0.4386, 0.8219], ["N", 0.5314, 0.7752, 0.2038], ["Hf", 0.797, 0.6168, 0.7157], ["O", 0.8363, 0.5069, 0.3389], ["Mg", 0.7364, 0.6161, 0.4219], ["O", 0.1326, 0.1108, 0.994], ["O", 0.6104, 0.247, 0.7355], ["O", 0.5305, 0.2042, 0.5385], ["O", 0.888, 0.6451, 0.1156], ["O", 0.9804, 0.9179, 0.9314], ["Hf", 0.3423, 0.1857, 0.6139], ["Hf", 0.4484, 0.6933, 0.3453], ["Mg", 0.7801, 0.116, 0.1967], ["Hf", 0.091, 0.038, 0.8357], ["O", 0.7243, 0.1834, 0.3615], ["Hf", 0.0027, 0.2704, 0.632], ["O", 0.37, 0.5495, 0.9539], ["Mg", 0.9068, 0.2383, 0.9507], ["O", 0.8451, 0.5615, 0.8973], ["O", 0.2093, 0.6532, 0.6951], ["O", 0.7224, 0.4157, 0.123], ["Mg", 0.554, 0.138, 0.3786], ["Hf", 0.8707, 0.8596, 0.6131], ["O", 0.2438, 0.3341, 0.3209], ["O", 0.6726, 0.4722, 0.7557], ["Hf", 0.3862, 0.9578, 0.8202], ["O", 0.0918, 0.6483, 0.9303], ["O", 0.9662, 0.9106, 0.4691]]}, "run_times": ["r²SCAN and HSE06 on the channel's crystal in our DFT code (4 atoms): 11 s on 16 vCPUs (Intel Xeon).", "melt, quench and vibrations of the glass with PET-MAD, 6 runs (112 atoms): 1,973 to 2,738 s each on 4 vCPUs (AMD EPYC).", "r²SCAN relaxation of the glass in our DFT code, 6 runs (112 atoms): 167 to 360 s each on 16 vCPUs (AMD EPYC, Intel Xeon).", "levels of the glass in our DFT code, once with HSE06 and twice with dielectric-dependent PBE0, 6 runs (112 atoms): 385 to 897 s each on 16 vCPUs (AMD EPYC, Intel Xeon).", "melt and quench of the insulator on the channel with PET-MAD, 10 runs (293 atoms): 694 to 1,931 s each on 16 vCPUs (AMD EPYC, Intel Xeon).", "r²SCAN relaxation of the stack in our DFT code, 10 runs (383 atoms): 465 to 1,426 s each on 16 vCPUs (Intel Xeon)."]}